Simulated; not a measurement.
{"step": "AlH3* + ScBr3* → AlH3Br* + ScBr2*", "face": "Al₃Sc(111)", "about": "Part of a network of reactions for the thermal atomic layer deposition of Al3Sc on itself. The slab was cut from the crystal at rev-vdW-DF2's lattice (a = 4.094 Å), and is 7.3 Å thick, with its lowest 50% of atoms held and Al and Sc outermost. In rev-vdW-DF2 it had the lowest surface energy of 9 endings of 5 low-index faces that aren't polar, each in its smallest cell, at chemical potentials midway between those of the film's equilibria with its two neighbouring solids. In rev-vdW-DF2's tests of this slab with Cl, CO and an adatom, a finer k-mesh than the energies' moved an energy of adsorption by up to 0.03 eV (2.3%), a wider cell (where the site was the same) by 0.04 eV (2.8%), and more held layers by 0.11 eV (7.6%), where the percentages are of those energies' mean size.", "method": "Plane-wave PAW DFT in our DFT code. rev-vdW-DF2 made the structures and vibrations, from starts that learned potentials proposed, and r²SCAN+rVV10, optB88-vdW and RPBE are single points on those structures. optB88-vdW is close kin to rev-vdW-DF2, so their agreement shows little, and RPBE has no dispersion, so it binds large fragments too weakly. A star marks what is adsorbed. Each fragment is alone in its cell on a clean face, where a film that grows is crowded and rough. Energies are electronic, with no zero-point energy unless they say so. The slab is Al48Sc16, with its lowest 32 atoms held, in a cell of 1.16 nm² by 25 Å, with a dipole correction. Its k-mesh is 2×2 shifted for structures and 3×3 shifted for energies, which are extrapolated from a Gaussian smearing of 0.2 eV. Each energy had a search for lower electronic states. rev-vdW-DF2's also tested for a magnet, and the other methods have spin only where it found one. Wavenumbers are with the slab held still, so by the reduced mass the stretch of a bond to one of its atoms is too low, by up to about half where that atom is much the lighter. Reactants and products are each at their lowest found, and apart, from runs that aren't among those timed here. For a metal complex that any cycle doses, a whole silane, H2, O2, O3 and N2O, that is only among the forms in which it lands from the gas. Atoms count as bonded within 1.22 times the sum of their covalent radii plus 0.1 Å, and hollows of different stacking aren't told apart.", "search": "The learned potential PET-MAD began 36 scans and 80 guesses with the bonds half made, and refined the lowest, which it also tried at 24 other places. Another learned potential climbed from 32 copies of the lowest tops. DFT tried 2 of the lowest paths, and a lower one may exist. Moves between sites and conformers are taken to be faster than the step. One calculator jumped between all these structures, which is the likely cause of any warning on its trajectory's energy.", "known_errors": ["Against 15 barriers of small molecules on Ru, Rh, Ir and NiAl, derived from measurements (three are those of functionals that match molecular beams, one of them RPBE), the mean absolute error was 0.41 eV (46% of the mean size) in rev-vdW-DF2, 0.50 (55%) in r²SCAN+rVV10, 0.35 (39%) in optB88-vdW and 0.16 (18%) in RPBE. On average rev-vdW-DF2 put the 7 from the gas 0.56 eV (77%) too low, the 5 splittings on the surface 0.29 eV (31%) too low and the 3 recombinations 0.28 eV (22%) too high. In rev-vdW-DF2, 29 differences between them of over 0.2 eV (0.87 on average) were 58% off, and 86% had the right sign. So rev-vdW-DF2 missed our pass mark (0.2 eV and 25%, with differences under 50% off and 85% right in sign). RPBE met it. Trends between faces are barely tested. No measured case had a halogen, a precursor or a large ligand, or was on Mo or a silicide.", "In all 26 whole reactions that were checked against tabulated enthalpies (of metal halides, carbonyls and RuO₄), all four methods put the way from the gaseous precursor to the film too far uphill, by a mean 1.6 to 1.9 eV a molecule (47% to 57% of the mean size). Their spread doesn't show this error, and how it's shared among the steps is unknown.", "A random 162 steps were searched again on PET-MAD alone, about three times as hard and from another seed. In rev-vdW-DF2 its top was over 0.1 eV lower (about 14% of a typical barrier) in 24, and that much higher in 11. Only 10 of the lower ones were converged saddles that lead to the products, and those were at most 0.5 eV lower.", "As a test of the program alone, VASP made r²SCAN+rVV10 single points on the same structures for 1099 steps of smaller fragments without spin. Its barriers differed from our DFT code's by a mean 0.004 eV (0.6% of their mean size), and by at most 0.03."], "outcome": "The top is a saddle that was converged on DFT's forces, with a negative curvature along its mode. DFT relaxations from its two sides gave the structures before and after it. Those could stop at 0.05 eV/Å, so either may be a shelf and no true minimum. It's the highest point of a path of several stages, not all of which DFT followed.", "top_above_the_reactants_eV": {"rev-vdW-DF2": 0.56, "r²SCAN+rVV10": 0.56, "optB88-vdW": 0.57, "RPBE": 0.58, "range": "0.02 eV, 4% of their mean size (0.01 eV without RPBE)"}, "reaction_energy_eV": {"rev-vdW-DF2": 1.16, "r²SCAN+rVV10": 1.23, "optB88-vdW": 1.13, "RPBE": 0.98, "range": "0.25 eV, 22% of their mean size (0.10 eV without RPBE)", "signs": "agree"}, "rates": {"about": "By transition-state theory, at kT/h over the highest in free energy of the top and the two sides, with no tunnelling, diffusion or count of equivalent paths. Where two fragments meet, a constant is per site, and is to be multiplied by both coverages. The adsorbate's atoms vibrate harmonically on a rigid slab, with imaginary modes and those under 50 cm⁻¹ raised to that, which understates the entropy of what is loosely bound.", "°C": [200, 300, 400], "forward": {"rev-vdW-DF2_zero_point_change_to_the_top_eV": 0.04, "rev-vdW-DF2_prefactor_over_the_top_at_300_°C_per_s": "1.3e+12", "log10_rate_constant_per_s": {"rev-vdW-DF2": [0.6, 2.8, 4.5], "r²SCAN+rVV10": [-0.2, 2.2, 4.0], "optB88-vdW": [0.9, 3.1, 4.7], "RPBE": [2.4, 4.4, 5.8], "range": [2.6, 2.2, 1.8], "range_without_RPBE": [1.1, 0.9, 0.7]}}, "backward": "In every method its free energy only falls, so it's at the theory's ceiling of kT/h, about 1e13 per s."}, "in_rev-vdW-DF2": {"apart": {"AlH3*": "Al to 2 Al and 1 Sc; H to 1 Sc; H to 1 Al and 1 Sc", "ScBr3*": "Sc to 3 Al; Br to 1 Sc (×3)", "AlH3Br*": "Al to 1 Sc; H to 1 Sc; H to 1 Al and 1 Sc", "ScBr2*": "Sc to 3 Al and 2 Sc; Br to 1 Sc (×2)"}, "along_the_path": {"before": {"eV_against_the_top_on_the_structures_mesh": -0.04, "parting_Sc5–Br6_Å": 2.92, "forming_Al1–Br6_Å": 2.56, "bonded": "Al to 2 Al and 1 Sc; H to 1 Al and 1 Sc; Sc to 3 Al; Br to 1 Sc (×3)"}, "top": {"eV_against_the_top_on_the_structures_mesh": 0.0, "parting_Sc5–Br6_Å": 3.5, "forming_Al1–Br6_Å": 2.47, "bonded": "Al to 2 Al and 1 Sc; H to 1 Al and 1 Sc; Sc to 3 Al; Br to 1 Sc (×3)"}, "after": {"eV_against_the_top_on_the_structures_mesh": -0.05, "parting_Sc5–Br6_Å": 4.33, "forming_Al1–Br6_Å": 2.44, "bonded": "Al to 1 Al and 1 Sc; H to 1 Al and 1 Sc; Sc to 3 Al and 1 Sc; Br to 1 Sc (×3)"}}, "at_the_top": {"bonds_to_the_slab_Å": {"Al1–Al(s)": [2.8, 3.16], "Al1–Sc(s)": [3.13], "H4–Al(s)": [1.75], "H4–Sc(s)": [2.03], "Sc5–Al(s)": [2.8, 2.94, 2.97], "Br6–Sc(s)": [2.83], "Br7–Sc(s)": [2.76], "Br8–Sc(s)": [2.79]}, "own_bonds_Å": {"Al1–H2": 1.69, "Al1–H3": 1.59, "Al1–H4": 1.95, "Al1–Sc5": 2.94, "H2–Sc5": 1.94, "Al1–Br6": 2.47, "Sc5–Br7": 2.67, "Sc5–Br8": 2.6}, "bader_charge_e": -1.04, "bader_charges_e": {"Al1": 1.81, "H2": -0.72, "H3": -0.69, "H4": -0.86, "Sc5": 1.51, "Br6": -0.76, "Br7": -0.67, "Br8": -0.69}, "work_function_eV": {"clean": 4.43, "with_it": 4.67}, "d_band_centre_of_the_bonded_atoms_when_clean_eV": 1.95, "largest_move_of_a_slab_atom_Å": 0.34, "wavenumbers_cm-1": "32i 34 39 54 62 71 94 96 102 148 169 196 210 246 274 422 483 536 651 1053 1144 1291 1545 1873", "structure_Å": "Al1 0.00 0.00 2.36; H2 1.43 -0.23 3.23; H3 -1.13 -0.82 3.11; H4 -1.33 0.68 1.11; Sc5 2.91 0.36 2.13; Br6 0.17 2.43 2.82; Br7 3.55 -2.19 2.55; Br8 4.94 1.84 2.77; Sc(s) -0.31 2.08 0.05; Al(s) -1.87 -0.41 -0.16; Al(s) 1.20 -0.38 -0.15; Al(s) 2.56 2.17 -0.20; Al(s) 4.04 -0.33 -0.33; Sc(s) 2.64 -2.83 0.03; Sc(s) 5.42 2.13 0.04"}}, "notes": ["In rev-vdW-DF2, r²SCAN+rVV10, optB88-vdW, RPBE the top lies below the reactants or the products, so the barrier is only the rise to the higher of those."], "notes_on_the_results": {"doubts": ["The minimum just after the top lies 0.62 eV below the products apart, so the way back from there is that much higher."]}, "run_times": ["a search for a fragment's poses with the learned potential PET-MAD (68 atoms): 111 s on 16 vCPUs (AMD EPYC).", "a search for a step's saddles with the learned potential PET-MAD (72 atoms): 2,267 s on 16 vCPUs (AMD EPYC).", "rev-vdW-DF2 search for a saddle and its ends in our DFT code, with the learned potential PET-MAD choosing the steps, 2 runs (72 atoms): 383 to 428 s each on 16 vCPUs (AMD EPYC).", "rev-vdW-DF2 relaxation of a slab in our DFT code (64 atoms): 17 s on 16 vCPUs (AMD EPYC).", "rev-vdW-DF2 single point on a slab in our DFT code, with a search for lower electronic states, 3 runs (64 to 72 atoms): 14 to 242 s each on 16 vCPUs (AMD EPYC).", "r²SCAN+rVV10 single point on a slab in our DFT code, with a search for lower electronic states, 2 runs (64 to 72 atoms): 59 to 115 s each on 16 vCPUs (AMD EPYC).", "optB88-vdW single point on a slab in our DFT code, with a search for lower electronic states, 2 runs (64 to 72 atoms): 23 to 32 s each on 16 vCPUs (AMD EPYC).", "RPBE single point on a slab in our DFT code, with a search for lower electronic states, 2 runs (64 to 72 atoms): 12 to 17 s each on 16 vCPUs (AMD EPYC).", "searches for saddles and their ends with a learned potential, and not DFT (72 atoms): 27 s on one shared H100.", "rev-vdW-DF2 force constants of an adsorbate by finite differences in our DFT code, 2 runs (72 atoms): 160 to 186 s each on 16 vCPUs (AMD EPYC)."]}